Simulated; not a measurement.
{"formula": "Pd5Pt6Ga", "space_group": "Immm", "property": "plasma frequency and Fermi velocity", "method": {"name": "r²SCAN", "program": "The DFT code and BoltzTraP2 26.3.1", "known_error": "In our tests on 28 metals, its plasma frequencies missed the measured ones by 13% in the median and were mostly too high, most of all in the magnets Fe and FeSn, at 1.7 and 2.6 times the measured."}, "notes": ["The sums over the Fermi surface are at 300 K, without spin–orbit coupling. The plasma frequency is Drude's, unscreened. All electrons are taken to have one mean free path λ, which isn't calculated. Correlations that make electrons heavier are left out."], "caution": "Some of these results are doubtful; see the notes after them.", "values": {"plasma_frequency_eV": 4.52, "rms_fermi_velocity_1e5_m_per_s": 3.03, "resistivity_times_mean_free_path_1e-16_ohm_m2": 8.84, "lowest_plasma_frequency_eV": 4.18, "highest_plasma_frequency_eV": 4.86, "resistivity_times_mean_free_path_along_best_axis_1e-16_ohm_m2": 7.84, "resistivity_times_mean_free_path_along_worst_axis_1e-16_ohm_m2": 10.0}, "structure": {"cell": {"a": 3.892, "b": 7.851, "c": 11.764}, "sites": [["Pd", "2a", 0, 0, 0], ["Pd", "4i", 0, 0, 0.3353], ["Pd", "4j", 0.5, 0, 0.165], ["Pt", "4h", 0, 0.2438, 0.5], ["Pt", "8l", 0, 0.2526, 0.1656], ["Ga", "2d", 0.5, 0, 0.5]], "relaxed_in": "r²SCAN", "starting_structure": "a calculated one from the Alexandria database"}, "ground_state": {"method": "r²SCAN", "program": "dft", "energy_above_hull_meV_per_atom": 11, "magnetic_order": "none"}, "notes_on_the_results": {"notes": ["The plasma frequency is 4.86 eV along a, 4.49 along b and 4.18 along c, with a root mean square of 4.52. On their own k-mesh, these sums have 1.28 states per eV and atom at the Fermi level.", "The resistivity times λ is 7.84 × 10⁻¹⁶ Ω m² along a, 8.94 along b and 10.0 along c, with a harmonic mean of 8.84.", "These figures aren't quite converged: between the two densest k-meshes that were used, the lowest, the middle and the highest plasma frequency differ by 0.17, 0.11 and 0.16 eV, and their root mean square by 3%.", "A check of the slopes at some points suggests that the interpolation makes the plasma frequency about 3% too low."]}, "run_times": {"this_property": ["r²SCAN single point with band energies, 29 runs (12 atoms, 288 k-points): from 9 s (bands at 76 k-points) to 97 s (bands at 800 k-points) on 16 vCPUs, summing to 22 min.", "BoltzTraP2, band interpolation and Boltzmann transport, 4 runs (12 atoms, 11 bands): from 5 s (76 irreducible k-points) to 14 s (1,319 irreducible k-points) on 4 vCPUs (Intel Xeon), summing to 32 s.", "BoltzTraP2, band interpolation and Boltzmann transport, 2 runs (12 atoms, 11 bands): 54 s (3,789 irreducible k-points) and 7.9 min (11,197 irreducible k-points) on 32 vCPUs.", "Together these used 10 vCPU-hours."]}}